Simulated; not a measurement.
{"formula": "CuScSnS3", "space_group": "Cmc2_1", "property": "electric field gradients and quadrupole couplings", "method": {"name": "r²SCAN", "program": "dft", "known_error": "In our tests on 74 crystals, 83 quadrupole couplings of various elements lay typically 10% from the measured ones, and within 25% four times in five, though small ones can be far off."}, "notes": ["The gradients are for atoms at rest. Vzz is the tensor's principal value of largest size. A coupling is the size of eQVzz/h, for the isotope's tabulated quadrupole moment Q (Stone, IAEA, INDC(NDS)-0833, 2021). A site's number counts its element's sites in the structure's order.", "Spin–orbit coupling is left out, which can move the gradients at and beside Sn. In our tests it moved some heavy elements' by next to nothing, and Bi's in Bi₂Se₃ by over half.", "The remaining notes are on the crystal's structure and ground state.", "r²SCAN puts Cu's and Ag's filled d levels too high, so such a compound's gap is typically 0.6 to 1.1 eV too narrow, and can close."], "caution": "Some of these results are doubtful; see the notes after them.", "values": {"sites": {"Cu": {"Vzz_1e21_V_per_m2": -1.87, "asymmetry": 0.99, "isotope": "63Cu", "quadrupole_coupling_size_MHz": 9.92, "highest_NQR_line_MHz": 5.71}, "Sc": {"Vzz_1e21_V_per_m2": 0.88, "asymmetry": 0.15, "isotope": "45Sc", "quadrupole_coupling_size_MHz": 4.66, "highest_NQR_line_MHz": 0.997}, "Sn": {"Vzz_1e21_V_per_m2": -8.41, "asymmetry": 0.02}, "S1": {"Vzz_1e21_V_per_m2": 8.21, "asymmetry": 0.09, "isotope": "33S", "quadrupole_coupling_size_MHz": 13.8, "highest_NQR_line_MHz": 6.9}, "S2": {"Vzz_1e21_V_per_m2": -1.26, "asymmetry": 0.66, "isotope": "33S", "quadrupole_coupling_size_MHz": 2.11, "highest_NQR_line_MHz": 1.13}, "S3": {"Vzz_1e21_V_per_m2": -4.65, "asymmetry": 0.09, "isotope": "33S", "quadrupole_coupling_size_MHz": 7.81, "highest_NQR_line_MHz": 3.91}}}, "structure": {"cell": {"a": 3.803, "b": 13.062, "c": 9.856}, "sites": [["Cu", "4a", 0, 0.0407, 0], ["Sc", "4a", 0, 0.496, 0.2575], ["Sn", "4a", 0, 0.2287, 0.4345], ["S", "4a", 0, 0.1232, 0.2066], ["S", "4a", 0, 0.1411, 0.812], ["S", "4a", 0, 0.4361, 0.0056]], "relaxed_in": "r²SCAN", "starting_structure": "a calculated one, made by putting other elements into a structure from the Materials Project or the Crystallography Open Database and relaxing it with the learned potential PET-OMat"}, "ground_state": {"method": "r²SCAN", "program": "dft", "energy_above_hull_meV_per_atom": 31, "magnetic_order": "none"}, "notes_on_the_results": {"notes": ["By Löwdin's projections, Cu's d orbitals hold 9.76 electrons, and dxy + dx²−y² − (dxz + dyz)/2 − dz² is +0.01, with z along the axis of Vzz. These counts move charge from anions to cations, so they compare only between sites with like neighbours, and to about 0.03 electron. A positive imbalance makes Vzz more positive, but uneven p orbitals, which aren't counted, often outweigh it.", "Where the asymmetry is near 1, Vzz's sign and axis say little."]}, "run_times": {"this_property": ["r²SCAN single point with electric field gradients (12 atoms, 160 k-points): 27 s on 4 vCPUs (AMD EPYC).", "r²SCAN single point (12 atoms, 160 k-points): 36 s on 4 vCPUs (AMD EPYC).", "Together these used 4.2 vCPU-minutes."]}}